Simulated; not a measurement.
{"formula": "Tb(SO4)F·H2O", "space_group": "P2_1/c", "property": "lattice thermal conductivity", "of": {"temperature_K": 300}, "method": {"name": "the phonons' Boltzmann equation with three-phonon, four-phonon and isotope scattering, and wave-like tunnelling between branches, on forces from r²SCAN", "program": "Our DFT code, phono3py 4.13 and FourPhonon 1.3, with our own scripts for the force constants", "known_error": "In our tests near 300 K, some in PBEsol, crystals that were too anharmonic for this method or had imaginary modes came out at 0.3 to 4 times the measured value."}, "notes": ["Wavevectors q are in the reciprocal axes of the conventional cell.", "Our tests of these vibrations against measurement had no crystal with a partly filled 4f shell in the core.", "The remaining notes are on the crystal's structure and ground state.", "Tb is calculated as trivalent, with its 4f electrons held in the core, so their moment and levels are left out. Its PAW file is pslibrary's, regenerated with an added f projector that was set by agreement with VASP.", "Tb's filled 4f level can really lie above the anions' bands, and narrow the gap greatly.", "The gap in r²SCAN is usually too narrow, unless a real 4f level lies inside it."], "caution": "Some of these results are doubtful; see the notes after them.", "structure": {"cell": {"a": 4.979, "b": 7.321, "c": 12.084, "beta": 107.31}, "sites": [["Tb", "4e", 0.0277, 0.2091, 0.3117], ["H", "4e", 0.2447, 0.4953, 0.5965], ["H", "4e", 0.3412, 0.6703, 0.5425], ["S", "4e", 0.4024, 0.1412, 0.6131], ["O", "4e", 0.211, 0.6247, 0.5819], ["O", "4e", 0.2364, 0.5254, 0.103], ["O", "4e", 0.2926, 0.5989, 0.834], ["O", "4e", 0.3182, 0.2215, 0.1864], ["O", "4e", 0.3639, 0.2201, 0.4966], ["F", "4e", 0.1711, 0.5007, 0.3205]], "relaxed_in": "r²SCAN", "starting_structure": "a measured one from the Crystallography Open Database"}, "values": {"conductivity_W_per_m_K": null}, "ground_state": {"method": "r²SCAN", "program": "our DFT code", "energy_above_hull_meV_per_atom": 0, "magnetic_order_without_4f_moments": "none"}, "notes_on_the_results": {"notes": ["The conductivity isn't settled, since the calculation gives its phonons a mean width of 45.4% of their frequencies, counting none as over 100%, which is too wide for the method, whose limit is 8%. That width may be the method's error, since the crystal has stiff bonds, with phonons up to 3709 cm⁻¹, and where such bonds swing, as in a molecular ion, this method can overstate four-phonon scattering. Without four-phonon scattering, whose calculated rates are unsure once they are so high, the mean width would be 4.8%. The fitted force constants give no imaginary phonon.", "The solution itself came to 1.24 W/(m K), as a mean over directions. That and the figures below may be far off, and count as no values. In our tests, crystals that were too anharmonic mostly came out at 0.4 to 0.9 times their measured conductivities, but CuI at 4 times. The force constants were fitted to the forces in 70 randomly displaced supercells, with Born charges found by perturbation theory in our DFT code with r²SCAN.", "By direction, the solution came to 1.24 W/(m K) along a, 1.53 along b and 1.07 along c, and its principal values are 0.91, 1.30 and 1.53. The lowest lies 23° from the normal to a and b.", "The heat capacity is 2.47 MJ/(m³ K). In displacements as large as classical thermal motion's, the cubic forces are 15% of the harmonic ones. The strongest bonds set that figure, which says little of a loosely held atom. Over all the modes, most of which carry little heat, the phonons' widths are on average 45.4% of their frequencies, and would be 4.8% without four-phonon scattering. Four-phonon collisions make 56% of the scattering of those that carry the heat.", "Half of the heat is carried by phonons below 44 cm⁻¹, and nine tenths below 88, in a spectrum that reaches 3709 and whose widest gap runs from 1623 to 3600. Half is carried by free paths of over 6.2 nm, in modes that hold 0.43% of the heat capacity. Half is carried by phonons that are faster than 2.6 km/s, and half by those that live longer than 2.3 ps. These medians follow whichever modes still carry the heat, so more scattering can raise them.", "By frequency, 37% of the heat is carried below 40 cm⁻¹, and from there, in steps of 20 cm⁻¹, the shares are 39, 11, 5, 2 and 1%, with 4% above 140. By branch, counted from the lowest at each wavevector, the first 6 carry 26, 37, 11, 8, 6 and 2%, and the other 114 together 10%.", "These are the 8 modes with the largest shares of the heat on this mesh of 105 wavevectors, each with its number of equivalent wavevectors, its frequency, speed and lifetime, and their joint share: branch 2 at q = (0, 1/5, 0), ×2, 29 cm⁻¹, 3.1 km/s, 9.7 ps, 6.6%; branch 2 at q = (1/7, 0, 0), ×2, 33 cm⁻¹, 3.2 km/s, 7.4 ps, 5.9%; branch 2 at q = (1/7, 1/5, 0), ×4, 41 cm⁻¹, 3.0 km/s, 3.9 ps, 4.6%; branch 1 at q = (0, 1/5, 0), ×2, 22 cm⁻¹, 2.4 km/s, 9.8 ps, 4.1%; branch 2 at q = (0, 0, 1/3), ×2, 28 cm⁻¹, 3.2 km/s, 4.7 ps, 4.0%; branch 3 at q = (1/7, 0, 0), ×2, 44 cm⁻¹, 3.7 km/s, 3.5 ps, 3.6%; branch 2 at q = (1/7, 0, −1/3), ×2, 34 cm⁻¹, 2.7 km/s, 5.8 ps, 3.4%; branch 3 at q = (0, 1/5, 0), ×2, 46 cm⁻¹, 4.2 km/s, 2.7 ps, 3.4%. The modes nearest Γ also stand for the longer waves that the mesh misses, so their shares, and those of the lowest frequencies, depend on the mesh. The four-phonon rates are sampled at random, so the lifetime and share of a mode that is scattered mostly that way can be far off.", "It would be 64% higher without four-phonon scattering, the same with one isotope of each element, and the same by relaxation times. Tunnelling between modes gives 64% of it, or 0.79 W/(m K), which is left out of the shares of the heat above. Our own correction for the longest sound waves, which phono3py's mesh samples poorly, gives 9% of the conductivity. In grains of 100 nm, whose walls scatter every phonon, it is 1.20 W/(m K), or 97% as much. That includes 0.79 W/(m K) of tunnelling, which was calculated again with the walls' scattering added to the modes' widths. Of the heat in those grains, tunnelling aside, half is carried below 46 cm⁻¹ and nine tenths below 92, and the lowest three branches carry 71%. With tunnelling, the conductivity within such a grain is 1.18 W/(m K) along a, 1.47 along b and 1.03 along c. Tunnelling isn't calculated again for the mean values without four-phonon scattering and with one isotope of each element, but is held at 0.79 W/(m K).", "By the fitted force constants, the lowest optical mode at Γ is 55 cm⁻¹, moving the atoms mostly along b, with 68% of its kinetic energy on Tb and 19% on O; and the lowest mode of the waves that double the cell, at q = (0, 0, 1/2), is 32 cm⁻¹, moving the atoms mostly along b, with 58% of its kinetic energy on Tb and 25% on O. Under 40 cm⁻¹ the fit can be off by tens of cm⁻¹, and can hide a weak instability. A mode can be low because its atoms are heavy, so these shares needn't show which atom is held most loosely.", "At 300 K its phonons are strongly damped. Heat then also shifts their frequencies, which is left out, and can change the value by a third or more. The widths and the four-phonon share may be too high, and the conductivity too low, since the crystal has stiff bonds, with phonons up to 3709 cm⁻¹, and where such bonds swing, as in a molecular ion, this method can overstate four-phonon scattering. The 4f levels of Tb, which scatter phonons and hold heat in a real crystal, are left out. Hydrogen's zero-point motion is large, and its effect on the force constants is left out. In our test, r²SCAN gave LiH 1.5 times its measured conductivity, and NaH 3 times a pressed pellet's.", "A separate calculation of its harmonic spectrum, by frozen waves, found no imaginary mode at its own wavevectors."]}, "run_times": {"this_property": ["Drawing of randomly displaced supercells: 4 s on 4 vCPUs (AMD EPYC).", "Our DFT code, r²SCAN single point, 74 runs: from 6 s (120 atoms, 3 k-points) to 99 s (200 atoms, 6 k-points) on 16 vCPUs, summing to 29 min.", "Our DFT code, r²SCAN DFPT permittivity and Born charges with their ground state (40 atoms, 30 k-points): 4.3 min on 16 vCPUs (Intel Xeon).", "phono3py and FourPhonon, phonon Boltzmann transport with three-phonon scattering and randomly sampled four-phonon processes, after a fit of force constants to given forces (40 atoms, 105 three-phonon q-points): 12 min on 16 vCPUs (Intel Xeon).", "Together these used 12 vCPU-hours."]}}